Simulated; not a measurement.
{"formula": "C20H8CoN6S8", "space_group": "P-1", "property": "relaxed structure and formation energy", "method": {"name": "r²SCAN+rVV10", "program": "dft", "known_error": "On molecular and organic crystals with hydrogen in our tests, none with a Hubbard U, it put 14 formation energies 0.1 eV per atom below their measured enthalpies, and made volumes 5% too small, on average. Its competing phases and elements may have used any of our builds. Put on one zero, their energies agreed within 0.13 meV per atom in nine of ten, but about one magnetic run in fifty ended in another state."}, "notes": ["The hull is built from a list of measured and predicted phases of these elements, in the same method. Most of those were relaxed by a learned potential and then loosely by DFT, which in a few left the potential's cell as it was.", "In our tests the cohesive energies of 22 transition metals missed by 0.4 eV per atom on average, and a compound carries its elements' errors in proportion.", "The cohesive energy is relative to free atoms, and not to free molecules.", "An organic compound can lie far above the hull and still keep, since its bonds change only over high barriers.", "The groups are judged by their atoms' distances, and leave out bonds to metals.", "A label such as C1 counts that element's sites, in the structure's order.", "Our list of phases has no other structure of this formula, so none was compared.", "Without a U, the gap in r²SCAN+rVV10 of a compound with moments on an open d shell can be several times too narrow.", "r²SCAN+rVV10 can choose the wrong magnetic order, or give one to a crystal that really has none."], "caution": "Some of these results are doubtful; see the notes after them.", "values": {"formation_energy_eV_per_atom": 0.219, "energy_above_hull_meV_per_atom": 363, "cohesive_energy_eV_per_atom": 5.16, "band_gap_eV": 0.74, "gap_is_direct": false, "least_direct_gap_eV": 0.79, "density_g_per_cm3": 1.86, "volume_Å3_per_atom": 13.47, "magnetic_order": "ferromagnetic", "kind_of_order_is_decided_in_this_method": false, "net_moment_μB_per_formula_unit": 1.0, "covalent_groups_of_non_metals_per_formula_unit": {"C6H4NS2": 2, "C4N2S2": 2}, "dimensions_of_bonding": 0, "is_polar": false, "nearest_neighbours_Å": {"C–H": 1.08, "C–N": 1.16, "C–C": 1.38, "N–S": 1.61, "C–S": 1.72, "Co–S": 2.16}, "neighbours": {"Co": "6 S (2 at 2.16, 2 at 2.18 and 2 at 3.13 Å) [CoS₄ square]", "C1, C5, C8 and C10": "1 H at 1.08 Å and 2 C at 1.38 to 1.40 Å (C–C–C 118 to 121°)", "C2 and C9": "1 N at 1.16 Å and 1 C at 1.41 Å (N–C–C 176 to 178°)", "C3, C4, C6 and C7": "2 C at 1.38 to 1.41 Å (120 to 123° apart) and 1 S at 1.72 to 1.73 Å", "N1 and N3": "1 C at 1.16 Å", "N2": "2 S at 1.61 Å (115° apart)", "H1, H2, H3 and H4": "1 C at 1.08 Å", "S1": "1 N at 1.61 Å, 1 C at 1.73 Å (N–S–C 99°) and 1 Co at 3.13 Å", "S2 and S3": "1 C at 1.72 Å and 1 Co at 2.16 to 2.18 Å (C–S–Co 104°)", "S4": "1 N at 1.61 Å and 1 C at 1.72 Å (N–S–C 100°)"}, "shortest_distances_of_other_pairs_Å": {"Co–C": 3.07, "Co–N": 3.48}, "lowest_mixture_of_other_formulas": [{"formula": "C", "share_of_atoms": 0.465}, {"formula": "(NH4)2S5", "space_group": "P2_1/c", "share_of_atoms": 0.349, "formation_energy_eV_per_atom": -0.3, "structure_is_from": "the Materials Project"}, {"formula": "N2", "space_group": "P4_2/mnm", "share_of_atoms": 0.093, "formation_energy_eV_per_atom": -0.047, "structure_is_from": "the Materials Project"}, {"formula": "CoS2", "space_group": "Pa-3", "share_of_atoms": 0.07, "formation_energy_eV_per_atom": -0.504, "structure_is_from": "the Materials Project"}, {"formula": "S", "share_of_atoms": 0.023}], "energy_above_that_mixture_meV_per_atom": 363}, "measured": ["Measured at 253 K: a = 7.017 Å, b = 7.275 Å, c = 12.901 Å, α = 78.99°, β = 79.25° and γ = 70.96° (Journal of the American Chemical Society, 2006; COD 4101134). The relaxed volume is 4.4% smaller. In the measured cell, the relaxed fractional coordinates put every atom but H within 0.14 Å of its measured place, and every H within 0.30 Å. A measured place of H is often rough, above all where it was found with X-rays, which hardly see H and put it too near the atom that it is bonded to.", "Measured: volume 14.08 Å³/atom (253 K, diffraction)."], "structure": {"cell": {"a": 6.892, "b": 7.116, "c": 12.791, "alpha": 78.6, "beta": 79.3, "gamma": 71.86}, "sites": [["Co", "1a", 0, 0, 0], ["C", "2i", 0.0655, 0.3338, 0.648], ["C", "2i", 0.115, 0.8404, 0.6695], ["C", "2i", 0.1223, 0.8773, 0.773], ["C", "2i", 0.1431, 0.3465, 0.739], ["C", "2i", 0.2036, 0.2798, 0.5585], ["C", "2i", 0.3095, 0.8422, 0.8089], ["C", "2i", 0.3573, 0.3029, 0.7391], ["C", "2i", 0.4165, 0.2365, 0.5589], ["C", "2i", 0.4992, 0.759, 0.7483], ["C", "2i", 0.4962, 0.2457, 0.6485], ["N", "2i", 0.116, 0.8072, 0.5842], ["N", "2i", 0.1881, 0.4143, 0.9198], ["N", "2i", 0.3415, 0.3163, 0.2967], ["H", "2i", 0.0988, 0.6285, 0.3528], ["H", "2i", 0.1461, 0.2701, 0.4872], ["H", "2i", 0.3391, 0.7909, 0.3515], ["H", "2i", 0.4786, 0.8044, 0.5124], ["S", "2i", 0.0034, 0.4126, 0.8596], ["S", "2i", 0.1033, 0.0374, 0.1437], ["S", "2i", 0.3196, 0.8885, 0.9345], ["S", "2i", 0.4163, 0.3268, 0.8596]], "relaxed_in": "r²SCAN+rVV10", "before_relaxation": {"source": "a measured one from the Crystallography Open Database", "space_group": "P-1", "cell": {"a": 7.017, "b": 7.275, "c": 12.901, "alpha": 78.99, "beta": 79.25, "gamma": 70.96}, "sites": [["Co", "1a", 0, 0, 0], ["C", "2i", 0.073, 0.3283, 0.6507], ["C", "2i", 0.1126, 0.836, 0.6718], ["C", "2i", 0.1218, 0.8734, 0.7757], ["C", "2i", 0.1476, 0.3395, 0.7419], ["C", "2i", 0.2103, 0.2748, 0.5635], ["C", "2i", 0.3049, 0.8339, 0.8111], ["C", "2i", 0.356, 0.2957, 0.7434], ["C", "2i", 0.4189, 0.2309, 0.5652], ["C", "2i", 0.4943, 0.7462, 0.75], ["C", "2i", 0.4945, 0.2388, 0.6534], ["N", "2i", 0.1103, 0.8033, 0.589], ["N", "2i", 0.1868, 0.4049, 0.9222], ["N", "2i", 0.3522, 0.3292, 0.2955], ["H", "2i", 0.067, 0.638, 0.348], ["H", "2i", 0.165, 0.267, 0.506], ["H", "2i", 0.362, 0.794, 0.346], ["H", "2i", 0.487, 0.806, 0.496], ["S", "2i", 0.0079, 0.407, 0.8609], ["S", "2i", 0.102, 0.0343, 0.1433], ["S", "2i", 0.3169, 0.8797, 0.9357], ["S", "2i", 0.4132, 0.32, 0.8624]]}}, "notes_on_the_results": {"notes": ["DFT reaches this structure both by itself and after a learned potential has taken the relaxation's first steps. No distortion of lower symmetry was looked for, except any that an order of spins or orbitals brings, so the crystal may be unstable against one.", "Another state ties with parallel spins, which are shown by convention.", "The lowest orders that were compared lie within 1 meV per magnetic atom of each other, so in this method the crystal would order only below about 10 K, if at all, unless other pairs of spins couple more strongly.", "The strongest bonds, judged by their lengths, form separate CoC₈N₄S₄ and C₆H₄NS₂ groups, and the shortest contact between those is H–H at 2.29 Å. That joins two of one kind of part, and not parts of different kinds. Between atoms other than H it is N–N at 3.08 Å.", "The formation energy is relative to ferromagnetic fcc Co (lower in r²SCAN+rVV10 than its usual form), graphite, N₂ molecules, H₂ molecules and orthorhombic S₈.", "The magnetic order is undecided, since the lowest states are too close to rank with confidence.", "The band gap runs from the top of the valence bands at the zone-boundary point k = (0, 0.5, 0.5) in the majority spin to the bottom of the conduction bands at the zone-boundary point k = (0.5, 0.5, 0) in the other. The least direct gap within one spin lies at a point near k = (0.18, 0.49, 0.6). Here k is in the reciprocal axes of the conventional cell."]}, "run_times": {"relaxation_and_ground_state": ["The learned potential PET-OMat, first guess at the structure, which DFT may not use (43 atoms): 16 s on 4 vCPUs (Intel Xeon).", "r²SCAN+rVV10 single point, 30 runs: from 7 s (43 atoms, 24 k-points, light settings) to 59 s (43 atoms, 96 k-points, spin-polarised) on 16 vCPUs (AMD EPYC), summing to 10 min.", "r²SCAN+rVV10 relaxation, 9 runs (spin-polarised): from 24 s (43 atoms, 36 k-points, 2 steps) to 3.7 min (43 atoms, 60 k-points, 18 steps) on 16 vCPUs (AMD EPYC), summing to 15 min.", "r²SCAN+rVV10 single point with band energies, 3 runs (43 atoms, 96 k-points, spin-polarised): from 43 s (bands at 146 k-points) to 68 s (bands at 46 k-points) on 16 vCPUs (AMD EPYC), summing to 2.7 min.", "Together these used 7.5 vCPU-hours."]}}